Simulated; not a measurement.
{"title": "On α-cristobalite SiO₂(101) with 4.9 F per nm², HI hands one I to one Si atom, and leaves with one of the surface's halogen atoms", "sort": "barrier of a ligand exchange", "process": "A model of a step in thermal atomic layer etching. Materials and reagents are varied systematically, so this pair needn't be a known or workable etch.", "equation": "F* + HI → I* + HF", "notation": "A star marks what is bound to the surface. Each gas is the one written molecule, though some would condense or form dimers, as those of Al and Ga do strongly.", "surface": "α-cristobalite SiO₂(101) with 4.9 F per nm². The reacting atom is one of the top Si atoms, chosen for its bonds to F. It starts with 3 O and 1 F as neighbours, of which 1 F is terminal. Only paths that hand the ligand to that atom were searched.", "series": [{"series": "On fluorides and fluorinated surfaces, HI hands one I to a metal atom, and leaves with one of the surface's halogen atoms", "what_changes": "the surface", "here": "α-cristobalite SiO₂(101) with 4.9 F per nm²"}, {"series": "On α-cristobalite SiO₂(101) with 4.9 F per nm², a reagent hands one I to one Si atom, and leaves with one of the surface's halogen atoms", "what_changes": "the reagent", "here": "HI"}, {"series": "On α-cristobalite SiO₂(101) with 4.9 F per nm², HL hands one L to one Si atom, and leaves with one of the surface's halogen atoms", "what_changes": "the ligand L", "here": "I"}], "method": {"slab": "The slab was cut from the bulk crystal, with two sheets of tetrahedra. Its lowest layers are held at the bulk's places, and their cut bonds are capped with H. Its top was annealed with the learned potential PET-MAD-S 1.6, and r²SCAN+rVV10 then chose among several forms. For this record DFT relaxed all but the 40 held atoms of the slab's 104 (Si₃₂H₈O₅₆F₈), in a periodic cell of 12.86 by 12.86 Å at 99° (1.63 nm²) that is 22.5 Å high.", "dft": "Plane-wave PAW DFT, with a cutoff of 570 eV (around which the plane waves fade out), the Γ point alone, Gaussian smearing of 0.02 eV and a dipole correction. Each gas is one molecule in a box, at the same cutoff. Structures were converged on r²SCAN+rVV10's own forces, to 0.03 eV/Å unless a doubt says otherwise, by our optimiser, in which a learned potential only chooses the next point. Each energy is then a single point with a search for lower electronic states, magnetic ones included. The values in HSE06-D3(BJ), rev-vdW-DF2, RPBE and ωB97M-V are such single points on r²SCAN+rVV10's structures, and not those methods' own minima or saddles. RPBE has no dispersion term, so can put a state that dispersion binds, as it does a large adsorbed molecule, far too high.", "search": "Paths were searched with the potential PET-MAD (PET-MAD-S 1.6, learned from r²SCAN without spin), with D3(BJ) added. From 1 choice of reacting atoms it relaxed 195 poses with the bonds half made, tried to climb from 8 of them to saddles, and drove the bonds from 20 other starts, and found 28 paths, repeats included. One of the lowest paths was then tried in DFT. Each saddle has a negative curvature in DFT, and was followed down on both sides. A lower path, or another reaction altogether, may exist. Any barrier between the gas and the path's start wasn't searched for in DFT. Where a path's products lie above its saddle, it was ranked mostly by their energy in the potential. The potential also searched for deeper bound states, from about 30 starts in which the ligand had already passed. By the potential, none was deep enough for its rise to the products to exceed the path's largest.", "clusters": "A value “on a cluster” is the slab's in ωB97M-V, plus the named method's less ωB97M-V's on H4FIO3Si, which is cut from each structure around the reacting atoms, with H on its 3 cut bonds. A gas is its own cluster. Those runs are the DFT code's, all-electron and scalar-relativistic, with the functionals in x2c-TZVPPall with added diffuse functions, and with no counterpoise correction. CCSD(T) is on restricted Hartree–Fock orbitals, with a frozen core and frozen natural orbitals, in x2c-TZVPPall, and MP2 adds the step to x2c-QZVPPall with diffuse functions, without extrapolating. Whatever the cluster leaves out, such as most of a molecule's binding by dispersion, stays the hybrid's. As a test of the cut, the change from r²SCAN+rVV10 to ωB97M-V in the barrier differs by 0.00 eV between cluster and slab, or 0% of that value.", "zero_point_terms": "They are harmonic, from the vibrations of 7 atoms at and around the reacting bonds, with all the others held.", "warnings": "The optimiser's points go through the program's interface for dynamics, which can warn of a trajectory's energy whenever the search jumps to an unrelated structure. A real change of electronic state at a given structure shows against its single point, and is then listed as a doubt."}, "known_errors": ["This sort missed our check against the temperatures at which chlorosilanes begin to exchange Cl for F on fluoride powders, which tests only an order. Over 14 cases, the path's highest point over the free reagent in r²SCAN+rVV10 put 16 of 22 like pairs (73%) in the measured order, where the mark was 75% and chance gives 50%. No other reagent or sort of surface was tested. Si(CH₃)₄, which doesn't react, lay above SiCl₄ on 5 of the 5 fluorides that have both values, where the mark was 5 of 6. No single step's measured barrier was found.", "A search with twice the effort and another seed led DFT to a highest saddle or a product over 0.1 eV lower in 8 of 28 repeated cases (by up to 1.19 eV), and to another sort of outcome in 3. On bare oxides alone, it found a lower one in 4 of 7. A finer k-mesh changed 14 cases' energies by 0.003 eV on average (0.4% of their mean size), and by at most 0.01.", "Molecules and crystals passed our check of the changes between like cases, against measured or tabulated enthalpies, which include the vibrations that these energies lack. r²SCAN+rVV10's mean errors, with their shares of the enthalpies' mean size, were 0.17 eV (5%) for 19 sublimations of halides, 0.10 eV (9%) for 13 gaseous dimers and adducts, 0.31 eV (33%) for 9 gas reactions that each exchange two to four F for Cl (half of it from InF₃ alone) and 0.33 eV (35%) for 4 reactions that form gaseous acetylacetonates. In the first two groups its values mostly lie above the enthalpies. On r²SCAN+rVV10's structures the four shares were 4, 8, 50 and 52% in HSE06-D3(BJ); 11, 10, 39 and 46% in rev-vdW-DF2; 43, 42, 41 and 53% in RPBE; 4, 5, 35 and 24% in ωB97M-V.", "Energies are electronic ones, extrapolated to no smearing, with no zero-point, thermal or entropy terms and no spin–orbit coupling. They hold for this slab and coverage, and the slab's size wasn't varied for this case."], "reacting_bonds": {"site_and_mechanism": "H goes to a terminal F of the same Si atom", "bonds_to_form": ["I106–Si82", "H105–F102"], "bonds_to_break": ["H105–I106"], "bonds_free_to_break_or_stay": ["F102–Si82"]}, "outcome": "One saddle was found on the path.", "values": [{"quantity": "barrier", "definition": "The energy of the saddle less that of the path's start.", "eV": {"r²SCAN+rVV10": 1.94, "CCSD(T) on a cluster": 2.27, "HSE06-D3(BJ)": 1.97, "rev-vdW-DF2": 1.83, "RPBE": 1.91, "ωB97M-V": 2.1}, "agreement": "The slab's 4 methods with dispersion span 0.27 eV, or 14% of r²SCAN+rVV10's value.", "zero_point_term_to_add_eV": {"r²SCAN+rVV10": -0.01}}, {"quantity": "saddle's energy from the gas", "definition": "The energy of the saddle less that of the reactants apart. It's negative where the saddle lies below the gas's level.", "eV": {"r²SCAN+rVV10": 1.7, "CCSD(T) on a cluster": 2.03, "HSE06-D3(BJ)": 1.67, "rev-vdW-DF2": 1.64, "RPBE": 2.02, "ωB97M-V": 1.84}, "agreement": "The slab's 4 methods with dispersion agree on the sign, and span 0.20 eV, or 12% of r²SCAN+rVV10's value. RPBE, without dispersion, has the same sign as r²SCAN+rVV10.", "zero_point_term_to_add_eV": {"r²SCAN+rVV10": 0.01}}, {"quantity": "reverse barrier", "definition": "The energy of the saddle less that of the path's end.", "eV": {"r²SCAN+rVV10": 1.19, "CCSD(T) on a cluster": 1.45, "HSE06-D3(BJ)": 1.31, "rev-vdW-DF2": 1.12, "RPBE": 1.19, "ωB97M-V": 1.33}, "agreement": "The slab's 4 methods with dispersion span 0.21 eV, or 18% of r²SCAN+rVV10's value.", "zero_point_term_to_add_eV": {"r²SCAN+rVV10": -0.08}}, {"quantity": "largest rise", "definition": "Each method's own largest rise from one state to a later one, between the reactants and the products, among the states that it calculated. In r²SCAN+rVV10 it's from the path's start to the saddle.", "eV": {"r²SCAN+rVV10": 1.94, "CCSD(T) on a cluster": 2.27, "HSE06-D3(BJ)": 1.97, "rev-vdW-DF2": 1.83, "RPBE": 2.02, "ωB97M-V": 2.1}, "agreement": "The slab's 4 methods with dispersion span 0.27 eV, or 14% of r²SCAN+rVV10's value.", "zero_point_term_to_add_eV": {"r²SCAN+rVV10": -0.01}}, {"quantity": "adsorption energy", "definition": "The energy of the path's start less that of the reactants apart. It's negative where the gas binds, before it reacts. Only places near the reacting sites were searched.", "eV": {"r²SCAN+rVV10": -0.25, "CCSD(T) on a cluster": -0.24, "HSE06-D3(BJ)": -0.3, "rev-vdW-DF2": -0.2, "RPBE": 0.11, "ωB97M-V": -0.25}, "agreement": "The slab's 4 methods with dispersion agree on the sign, and span 0.10 eV, or 40% of r²SCAN+rVV10's value. RPBE, without dispersion, has the opposite sign to r²SCAN+rVV10.", "zero_point_term_to_add_eV": {"r²SCAN+rVV10": 0.02}}, {"quantity": "reaction energy", "definition": "The energy of the products apart less that of the reactants apart. It's negative where the step releases energy. The surface after was relaxed from this path's end, and may not be in its lowest form.", "eV": {"r²SCAN+rVV10": 0.75, "CCSD(T) on a cluster": 0.77, "HSE06-D3(BJ)": 0.54, "rev-vdW-DF2": 0.68, "RPBE": 0.77, "ωB97M-V": 0.71}, "agreement": "The slab's 4 methods with dispersion agree on the sign, and span 0.21 eV, or 28% of r²SCAN+rVV10's value. RPBE, without dispersion, has the same sign as r²SCAN+rVV10.", "zero_point_term_to_add_eV": {"r²SCAN+rVV10": 0.04}}, {"quantity": "reaction energy before anything leaves", "definition": "The energy of the path's end less that of the reactants apart.", "eV": {"r²SCAN+rVV10": 0.51, "CCSD(T) on a cluster": 0.58, "HSE06-D3(BJ)": 0.37, "rev-vdW-DF2": 0.52, "RPBE": 0.83, "ωB97M-V": 0.51}, "agreement": "The slab's 4 methods with dispersion agree on the sign, and span 0.15 eV, or 29% of r²SCAN+rVV10's value. RPBE, without dispersion, has the same sign as r²SCAN+rVV10.", "zero_point_term_to_add_eV": {"r²SCAN+rVV10": 0.09}}, {"quantity": "desorption energy of what leaves", "definition": "The energy of the products apart less that of the path's end. It includes the surface's relaxation afterwards, and no barrier to it was searched for.", "eV": {"r²SCAN+rVV10": 0.24, "CCSD(T) on a cluster": 0.19, "HSE06-D3(BJ)": 0.17, "rev-vdW-DF2": 0.16, "RPBE": -0.06, "ωB97M-V": 0.2}, "agreement": "The slab's 4 methods with dispersion agree on the sign, and span 0.08 eV, or 33% of r²SCAN+rVV10's value. RPBE, without dispersion, has the opposite sign to r²SCAN+rVV10.", "zero_point_term_to_add_eV": {"r²SCAN+rVV10": -0.04}}], "rate_constants": {"about": "log₁₀ of rates in s⁻¹ over one saddle at one site, by harmonic transition-state theory. Each takes its method's energies, and r²SCAN+rVV10's quantum vibrations of the atoms that the zero-point terms cover, with those under 50 cm⁻¹ raised to that. The spread is that of the methods with dispersion. It isn't the whole error, since tunnelling, other paths, anharmonic motion and the other atoms' entropy are left out. None is given where a barrier is too low for the theory, or from a molecule that the method binds by under 3kT. They haven't been checked against measurements, and aren't rates of growth or etching.", "tables": [{"of": "From the gas over the saddle. It's for a free site and an ideal gas at 1 Torr, and holds while adsorbed molecules mostly desorb again. None is given where they would mostly fill the site.", "rates": [{"celsius": 150, "log10_per_second": {"r²SCAN+rVV10": -18.0, "CCSD(T) on a cluster": -22.0, "HSE06-D3(BJ)": -17.7, "rev-vdW-DF2": -17.3, "RPBE": -21.9, "ωB97M-V": -19.8}, "spread_in_decades": 4.7}, {"celsius": 250, "log10_per_second": {"r²SCAN+rVV10": -14.1, "CCSD(T) on a cluster": -17.3, "HSE06-D3(BJ)": -13.9, "rev-vdW-DF2": -13.5, "RPBE": -17.2, "ωB97M-V": -15.5}, "spread_in_decades": 3.8}, {"celsius": 350, "log10_per_second": {"r²SCAN+rVV10": -11.4, "CCSD(T) on a cluster": -14.1, "HSE06-D3(BJ)": -11.2, "rev-vdW-DF2": -10.9, "RPBE": -14.0, "ωB97M-V": -12.6}, "spread_in_decades": 3.2}]}, {"of": "From the path's start over the saddle. The molecule can desorb instead, so this doesn't rank gases by how readily they react.", "rates": [{"celsius": 150, "log10_per_second": {"r²SCAN+rVV10": -11.2, "CCSD(T) on a cluster": -15.1, "HSE06-D3(BJ)": -11.6, "rev-vdW-DF2": -9.9, "RPBE": null, "ωB97M-V": -13.1}, "spread_in_decades": 5.2}, {"celsius": 250, "log10_per_second": {"r²SCAN+rVV10": -6.9, "CCSD(T) on a cluster": -10.0, "HSE06-D3(BJ)": -7.1, "rev-vdW-DF2": -5.8, "RPBE": null, "ωB97M-V": -8.4}, "spread_in_decades": 4.2}, {"celsius": 350, "log10_per_second": {"r²SCAN+rVV10": -3.9, "CCSD(T) on a cluster": -6.6, "HSE06-D3(BJ)": -4.2, "rev-vdW-DF2": -3.0, "RPBE": null, "ωB97M-V": -5.2}, "spread_in_decades": 3.6}]}, {"of": "Backwards from the path's end over the saddle. The molecule can desorb instead, so this doesn't rank gases by how readily they react.", "rates": [{"celsius": 150, "log10_per_second": {"r²SCAN+rVV10": -1.6, "CCSD(T) on a cluster": -4.8, "HSE06-D3(BJ)": -3.1, "rev-vdW-DF2": -0.9, "RPBE": null, "ωB97M-V": -3.4}, "spread_in_decades": 3.9}, {"celsius": 250, "log10_per_second": {"r²SCAN+rVV10": 0.8, "CCSD(T) on a cluster": -1.8, "HSE06-D3(BJ)": null, "rev-vdW-DF2": null, "RPBE": null, "ωB97M-V": -0.6}}, {"celsius": 350, "log10_per_second": {"r²SCAN+rVV10": 2.5, "CCSD(T) on a cluster": null, "HSE06-D3(BJ)": null, "rev-vdW-DF2": null, "RPBE": null, "ωB97M-V": null}}]}]}, "states": {"about": "All of these are r²SCAN+rVV10's, unless a key names another method. An atom's number is its place in the cell, and a bonded neighbour is any atom within about 1.3 times the sum of the covalent radii, which at a saddle can be a mere contact. Energies count from the surface before the step, with any arriving gas far away. An imaginary wavenumber is from DFT's curvature along a direction that the optimiser's model gave, so its size is a lower limit. Stiff vibrations are the harmonic ones above 1300 cm⁻¹, of the atoms around the reacting bonds alone. A slab's gap and edges are those of the whole thin slab at its k-points, surface states and underside included, so they aren't the material's own. Where a molecule has no bound empty level, its LUMO is a state of its box. The dipole is the whole cell's, and is positive where its positive end is on top.", "in_order": [{"state": "the surface before the step", "is": "a minimum", "lengths_Å": {"F102–Si82": 1.57}, "bonded_neighbours_Å": {"Si82": "F102 1.57, O86 1.61, O80 1.61, O58 1.62", "F102": "Si82 1.57"}, "bader_charges_e": {"Si82": 3.37, "F102": -0.86}, "gap_eV": {"r²SCAN+rVV10": 7.07, "HSE06-D3(BJ)": 8.23}, "band_edges_from_the_vacuum_eV": {"r²SCAN+rVV10": {"highest_filled": -9.39, "lowest_empty": -2.32}, "HSE06-D3(BJ)": {"highest_filled": -10.29, "lowest_empty": -2.06}}, "dipole_e_Å": -1.07}, {"state": "the arriving gas", "is": "a molecule of HI", "lengths_Å": {"H105–I106": 1.61}, "stiff_vibrations_per_cm": [2320], "bonded_neighbours_Å": {"H105": "I106 1.61", "I106": "H105 1.61"}, "bader_charges_e": {"H105": -0.06, "I106": 0.06}, "homo_lumo_gap_eV": {"r²SCAN+rVV10": 5.61, "HSE06-D3(BJ)": 6.19}}, {"state": "the path's start", "is": "a minimum", "energy_eV": -0.25, "lengths_Å": {"I106–Si82": 4.14, "H105–F102": 3.07, "H105–I106": 1.61, "F102–Si82": 1.57}, "stiff_vibrations_per_cm": [2306], "bonded_neighbours_Å": {"Si82": "F102 1.57, O86 1.60, O80 1.61, O58 1.62", "F102": "Si82 1.57", "H105": "I106 1.61", "I106": "H105 1.61"}, "bader_charges_e": {"Si82": 3.37, "F102": -0.86, "H105": -0.04, "I106": 0.08, "sum over the atoms from the gas": 0.03}, "gap_eV": {"r²SCAN+rVV10": 5.03, "HSE06-D3(BJ)": 5.75}, "dipole_e_Å": -1.02}, {"state": "the saddle", "is": "a saddle", "energy_eV": 1.7, "lengths_Å": {"I106–Si82": 2.79, "H105–F102": 1.09, "H105–I106": 1.95, "F102–Si82": 1.87}, "angles_deg": {"H105–I106–Si82": 54, "F102–Si82–I106": 72, "I106–H105–F102": 137, "Si82–F102–H105": 97}, "imaginary_wavenumber_per_cm": 320, "stiff_vibrations_per_cm": [1534], "bonded_neighbours_Å": {"Si82": "O80 1.61, O86 1.62, O58 1.64, F102 1.87, I106 2.79", "F102": "H105 1.09, Si82 1.87", "H105": "F102 1.09, I106 1.95", "I106": "H105 1.95, Si82 2.79"}, "bader_charges_e": {"Si82": 3.21, "F102": -0.79, "H105": 0.55, "I106": -0.43}, "gap_eV": {"r²SCAN+rVV10": 4.74, "HSE06-D3(BJ)": 5.45}, "dipole_e_Å": -0.93}, {"state": "the path's end", "is": "a minimum", "energy_eV": 0.51, "lengths_Å": {"I106–Si82": 2.42, "H105–F102": 0.93, "H105–I106": 2.81, "F102–Si82": 5.06}, "stiff_vibrations_per_cm": [3920], "bonded_neighbours_Å": {"Si82": "O86 1.61, O80 1.61, O58 1.62, I106 2.42", "F102": "H105 0.93", "H105": "F102 0.93", "I106": "Si82 2.42"}, "bader_charges_e": {"Si82": 3.16, "F102": -0.74, "H105": 0.71, "I106": -0.6}, "gap_eV": {"r²SCAN+rVV10": 5.64, "HSE06-D3(BJ)": 6.38}, "dipole_e_Å": -0.94}, {"state": "the surface after the step", "is": "a minimum", "lengths_Å": {"I106–Si82": 2.4}, "bonded_neighbours_Å": {"Si82": "O86 1.61, O80 1.62, O58 1.62, I106 2.40", "I106": "Si82 2.40"}, "bader_charges_e": {"Si82": 3.16, "I106": -0.6}, "gap_eV": {"r²SCAN+rVV10": 5.41, "HSE06-D3(BJ)": 6.14}, "band_edges_from_the_vacuum_eV": {"r²SCAN+rVV10": {"highest_filled": -7.57, "lowest_empty": -2.16}, "HSE06-D3(BJ)": {"highest_filled": -8.05, "lowest_empty": -1.9}}, "dipole_e_Å": -0.92}, {"state": "the leaving gas", "is": "a molecule of HF", "lengths_Å": {"H105–F102": 0.92}, "stiff_vibrations_per_cm": [4093], "bonded_neighbours_Å": {"F102": "H105 0.92", "H105": "F102 0.92"}, "bader_charges_e": {"F102": -0.72, "H105": 0.72}, "homo_lumo_gap_eV": {"r²SCAN+rVV10": 9.74, "HSE06-D3(BJ)": 10.74}}]}, "structures": {"about": "Positions in Å of the reacting groups and the atoms that hold them, with the vacuum along +z. The minima and saddles are r²SCAN+rVV10's. The slab is periodic in its plane, so two bonded atoms may be printed a cell apart.", "the path's start": "O58 3.65 1.50 11.74; O80 2.20 3.57 12.38; Si82 3.50 2.72 12.80; O86 4.81 3.63 12.82; F102 3.28 2.14 14.24; H105 2.13 4.54 15.77; I106 3.25 5.69 15.67", "the saddle": "O58 3.74 1.64 11.73; O80 2.19 3.62 12.38; Si82 3.46 2.77 12.88; O86 4.84 3.63 12.83; F102 2.62 1.39 13.82; H105 2.59 1.89 14.79; I106 3.28 3.55 15.56", "the path's end": "O58 3.65 1.57 11.71; O80 2.17 3.59 12.39; Si82 3.48 2.75 12.81; O86 4.77 3.71 12.83; F102 0.94 -1.12 14.87; H105 1.61 -0.48 14.89; I106 3.20 1.84 15.03"}, "run_times": ["search for a molecule's low forms with the learned potential OrbMol-v2, 2 runs (2 atoms): 9 to 16 s each on 8 vCPUs (AMD EPYC).", "search for the step's paths with the learned potential PET-MAD and D3(BJ) (106 atoms): 1,864 s on 16 vCPUs (AMD EPYC).", "r²SCAN+rVV10 relaxation, with the learned potential PET-MAD choosing the steps, 6 runs (104 to 106 atoms): 38 to 168 s each on 16 vCPUs (AMD EPYC, Intel Xeon).", "r²SCAN+rVV10 single point, with a search for lower electronic states, 9 runs (104 to 106 atoms): 60 to 169 s each on 16 vCPUs (AMD EPYC, AMD EPYC 9755, Intel Xeon).", "r²SCAN+rVV10 relaxation of a molecule in the DFT code, with the learned potential PET-MAD choosing the steps, 3 runs (2 atoms): 15 to 29 s each on 8 vCPUs (AMD EPYC, Intel Xeon).", "r²SCAN+rVV10 single point of a molecule in the DFT code, with a search for lower electronic states, 5 runs (2 atoms): 14 to 59 s each on 8 vCPUs (AMD EPYC, Intel Xeon).", "r²SCAN+rVV10 search for saddles and their ends in the DFT code, with the learned potential PET-MAD choosing the steps (106 atoms): 491 s on 16 vCPUs (AMD EPYC).", "rev-vdW-DF2 single point of a molecule in the DFT code, with a search for lower electronic states, 4 runs (2 atoms): 14 to 21 s each on 8 vCPUs (AMD EPYC).", "RPBE single point of a molecule in the DFT code, with a search for lower electronic states, 4 runs (2 atoms): 8 to 11 s each on 8 vCPUs (AMD EPYC).", "HSE06-D3(BJ) single point of a molecule in the DFT code, with a search for lower electronic states, 4 runs (2 atoms): 13 to 23 s each on 8 vCPUs (AMD EPYC, Intel Xeon).", "ωB97M-V single point of a molecule in the DFT code, with a search for lower electronic states, 4 runs (2 atoms): 36 to 90 s each on 8 vCPUs (AMD EPYC).", "rev-vdW-DF2 single point, with a search for lower electronic states, 3 runs (104 atoms): 32 to 232 s each on 16 vCPUs (AMD EPYC, Intel Xeon).", "RPBE single point, with a search for lower electronic states, 3 runs (104 atoms): 21 to 46 s each on 16 vCPUs (AMD EPYC, Intel Xeon).", "HSE06-D3(BJ) single point, with a search for lower electronic states (104 atoms): 20 s on one H200.", "ωB97M-V single point, with a search for lower electronic states (104 atoms): 26 s on one H200.", "rev-vdW-DF2 single points on 4 structures in the DFT code, with a search for lower electronic states (106 atoms): 319 s on 16 vCPUs (Intel Xeon).", "RPBE single points on 4 structures in the DFT code, with a search for lower electronic states (106 atoms): 283 s on 16 vCPUs (Intel Xeon).", "HSE06-D3(BJ) single points on 4 structures in the DFT code, with a search for lower electronic states (106 atoms): 55 s on one H100.", "ωB97M-V single points on 4 structures in the DFT code, with a search for lower electronic states (106 atoms): 99 s on one H100.", "r²SCAN+rVV10 force constants by finite differences in the DFT code, 5 runs (104 to 106 atoms): 203 to 704 s each on 16 vCPUs (AMD EPYC, AMD EPYC 9755, Intel Xeon).", "r²SCAN+rVV10 force constants by finite differences in the DFT code, 2 runs (2 atoms): 35 to 41 s each on 8 vCPUs (AMD EPYC).", "search for bound states with the learned potential PET-MAD and D3(BJ) (106 atoms): 191 s on 16 vCPUs (Intel Xeon).", "HSE06-D3(BJ) single point, with a search for lower electronic states, 2 runs (104 atoms): 127 to 589 s each on 16 vCPUs (AMD EPYC, Intel Xeon).", "ωB97M-V single point, with a search for lower electronic states, 2 runs (104 atoms): 360 to 449 s each on 16 vCPUs (AMD EPYC).", "search for low forms with the learned potential PET-MAD and D3(BJ) (104 atoms): 780 s on 16 vCPUs (Intel Xeon).", "r²SCAN+rVV10 relaxation of a molecule in the DFT code, with the learned potential OrbMol-v2 choosing the steps, 2 runs (2 atoms): 12 s each on 16 vCPUs (AMD EPYC).", "single points of a molecule or a capped cluster in HSE06-D3(BJ), ωB97M-V, r²SCAN+rVV10, in a triple-zeta basis, in the DFT code, 7 runs (2 to 10 atoms): 3 to 20 s each on 8 vCPUs (AMD EPYC, AMD EPYC 9755, Intel Xeon).", "CCSD(T) of a molecule or a capped cluster in a triple-zeta basis, with MP2 in a quadruple-zeta one, in the DFT code, 3 runs (2 to 8 atoms): 3 to 19 s each on 8 vCPUs (AMD EPYC, AMD EPYC 9755).", "CCSD(T) of a molecule or a capped cluster in a triple-zeta basis, with MP2 in a quadruple-zeta one, in the DFT code, 4 runs (8 to 10 atoms): 29 to 266 s each on 16 vCPUs (AMD EPYC, Intel Xeon)."]}